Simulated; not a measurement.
{"formula": "Nb3Mo5", "space_group": "Im-3m", "property": "orbital make-up of the electronic states", "method": {"name": "r²SCAN, with Löwdin's projections of the states", "program": "our DFT code", "known_error": "In our tests on 61 crystals, our DFT code and VASP agreed within 0.05 eV on a centre and 1 point on a share nine times in ten, but another choice of orbitals often changes a share by 10 to 60% of itself, and typically moves a centre by 0.1 eV, or by 0.3 for an early metal's d and 0.7 for a metal's p."}, "notes": ["Our DFT code projects the states on free atoms' orbitals, made orthogonal by Löwdin's method, and our own script averages over energy, so counts and shares are approximate.", "A shell's centre is the mean energy of the middle 80% of its filled states, over all its element's atoms, and its marks are the means around their 10% and 90% points. Its count includes its share of the bonds, so a formally empty shell has one too.", "Energies are from the Fermi level, and states are counted down to −17 eV. A shell may have gaps between its marks, so its centre is a mean and needn't be a level. Weight in a distant band can pull a mark far out, and the centre too.", "Densities of states are of both spins, and are converged to about 5%, except beside narrow peaks and in dips. Those at the Fermi level are averaged over about 0.1 eV, so beside a steep edge they take in its tail.", "The rest of the states lies in shells that aren't named, such as most elements' outer s, or in no orbital, as between the atoms. Most metals' empty p shells aren't projected on, so their neighbours' counts and shares take in part of that weight."], "structure": {"cell": {"a": 6.4}, "sites": [["Nb", "6b", 0, 0.5, 0.5], ["Mo", "2a", 0, 0, 0], ["Mo", "8c", 0.25, 0.25, 0.25]], "relaxed_in": "r²SCAN", "starting_structure": "a calculated one from the Alexandria database"}, "values": {"filled_shells": {"Nb 4d": {"electrons_per_atom": 4.1, "centre_eV": -2.27, "lower_mark_eV": -4.0, "upper_mark_eV": -0.7}, "Mo 4d": {"electrons_per_atom": 5.2, "centre_eV": -2.27, "lower_mark_eV": -4.0, "upper_mark_eV": -0.7}}, "states_at_the_fermi_level_per_eV_per_atom": 0.48, "mean_states_per_eV_per_atom_in_ranges_from_the_fermi_level": {"−1.5 to 0 eV": 1.14, "−0.3 to 0 eV": 0.55, "0 to 0.3 eV": 0.45, "0 to 1.5 eV": 0.58}, "shares_at_the_fermi_level_percent": {"Mo 4d": 56, "Nb 4d": 24, "the rest": 20}, "states_at_the_fermi_level_per_eV_per_atom_of_its_element": {"Nb 4d": 0.31, "Mo 4d": 0.44}}, "ground_state": {"method": "r²SCAN", "program": "our DFT code", "energy_above_hull_meV_per_atom": 10, "magnetic_order": "none"}, "notes_on_the_results": {"notes": ["Within 1.5 eV of the Fermi level the density of states, per eV and atom and averaged over about 0.1 eV, is highest (1.66) at −1.10 eV. It stays above half of that from −2.73 to −0.48 eV. Within 1.5 eV of the Fermi level it is lowest (0.39) at +0.80 eV."]}, "run_times": {"this_property": ["Our DFT code, r²SCAN single point with density of states (8 atoms, 8×8×8 k-mesh, 15×15×15 k-mesh for the density of states): 19 s on 4 vCPUs (AMD EPYC)."]}}